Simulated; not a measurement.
{"fragment": "H", "formula": "H", "covered_by": "Cl*, 10 in the cell, or 9.0 a nm²", "face": "CoSi₂(111)", "about": "Part of a network of reactions for the thermal atomic layer deposition of CoSi2 on itself. The slab was cut from the crystal at rev-vdW-DF2's lattice (a = 5.349 Å), and is 10.7 Å thick, with its lowest 50% of atoms held and Si outermost. In rev-vdW-DF2 it had the lowest surface energy of 18 endings of 9 low-index faces that aren't polar, each in its smallest cell, at chemical potentials midway between those of the film's equilibria with its two neighbouring solids. In rev-vdW-DF2's tests of this slab with Cl, CO and an adatom, a finer k-mesh than the energies' moved an energy of adsorption by up to 0.02 eV (1.6%), a wider cell (where the site was the same) by 0.01 eV (1.2%), and more held layers by 0.09 eV (7.5%), where the percentages are of those energies' mean size.", "method": "Plane-wave PAW DFT in our DFT code. rev-vdW-DF2 made the structures and vibrations, from starts that learned potentials proposed, and r²SCAN+rVV10, optB88-vdW and RPBE are single points on those structures. optB88-vdW is close kin to rev-vdW-DF2, so their agreement shows little. RPBE has no dispersion, so it binds large fragments too weakly, to the slab and to each other. A star marks what is adsorbed. Energies are electronic, with no zero-point energy unless they say so. PET-MAD ran with D3 dispersion. The slab is Co36Si72, with its lowest 54 atoms held, in a cell of 1.12 nm² by 27.5 Å, with a dipole correction. Its k-mesh is 2×2 shifted for structures and 3×3 shifted for energies, which are extrapolated from a Gaussian smearing of 0.2 eV. Each energy had a search for lower electronic states. rev-vdW-DF2's also tested for a magnet, and the other methods have spin only where it found one. In a bond or a structure the slab's atoms are marked (s) and the layer's (l), and z is from the slab's highest atom under the layer alone. Atoms count as bonded within 1.22 times the sum of their covalent radii plus 0.1 Å, and hollows of different stacking aren't told apart. Wavenumbers are with the slab held still, so by the reduced mass the stretch of a bond to one of its atoms is too low, by up to about half where that atom is much the lighter. The layer is held still too, so the stretch of a heavy atom's bond to one of its light atoms can be several times too low. The layer's copies are spectators, and whatever the equation names is added to them. Every structure has that same count, which stay whole on the slab but are arranged anew, and its energy is taken against the layer alone, as its own search arranged it, which needn't be the lowest way. What is added can squeeze the spectators into the rest of a small cell, which can cost more than on a wide face at this coverage. Only a metal atom that is added, bare or in a complex, may bond to spectators, and not if one of its ligands is their like. Any other bond to one counts as another species, and so as another step. Whether such a layer would form, or last at a process's temperature, isn't tested here.", "the_layer_alone_in_rev-vdW-DF2": {"copies_by_their_bonds": {"Cl to 1 Si": 9, "Cl to 1 Co and 1 Si": 1}, "it_rebuilds_the_face": "It moves atoms of the slab by up to about 1.5 Å."}, "known_errors": ["Against 9 binding energies of H, O and small molecules on Ru, Rh and Ir, derived from measurements, the mean absolute error was 0.33 eV (29% of the mean size) in rev-vdW-DF2, 0.49 (43%) in r²SCAN+rVV10, 0.33 (29%) in optB88-vdW and 0.29 (25%) in RPBE. In rev-vdW-DF2, all of them were too strong. RPBE's error is mostly that of NH₃ and two alkanes, which it binds too weakly or not at all. In rev-vdW-DF2, 7 differences between them of over 0.2 eV (0.61 on average) were 25% off, and 100% had the right sign. So rev-vdW-DF2 missed our pass mark (0.2 eV and 25%, with differences under 50% off and 85% right in sign). Trends between faces are barely tested. No measured case had a halogen, a precursor or a large ligand, or was on Mo or a compound.", "That check is of clean faces. Among spectators only two values were checked, water's binding among O on Ru and CO's barrier to burning among O on Rh (with 0.44 of a layer, against the measured 0.5), and the mean absolute error was 0.18 eV (20% of the mean size) in rev-vdW-DF2, 0.33 (37%) in r²SCAN+rVV10, 0.18 (21%) in optB88-vdW and 0.27 (30%) in RPBE. These are too few for a pass.", "A lower arrangement may exist. A fragment that is no step's reactant has seldom had such a start.", "Of 161 random states and tops on covered faces, a search twice as long from another seed found one lower by over 0.1 eV for 29 (18%), by 1.12 eV at most, and only a higher one for 25. It found one for 1 of the 2 that had none.", "In 14 random cases with no spin in the narrower cells, VASP's r²SCAN+rVV10 gave the saddles' heights over their two ends within 0.008 eV of this program's on average (1.0% of their mean size), and 0.04 eV at worst."], "search": "The learned potential PET-MAD relaxed 121 starts, and then 64 changes to the lowest. Some were set aside, as it bonded to a spectator (8 starts). Another learned potential relaxed the lowest again. DFT relaxed 5 of the proposed structures.", "reaction": "0.5 H2(g) → H*", "its_energy_eV": {"covered": {"rev-vdW-DF2": -0.19, "r²SCAN+rVV10": -0.35, "optB88-vdW": -0.16, "RPBE": -0.04, "range": "0.31 eV, 168% of their mean size (0.19 eV without RPBE)", "signs": "agree"}, "clean": {"rev-vdW-DF2": -0.35, "r²SCAN+rVV10": -0.5, "optB88-vdW": -0.31, "RPBE": -0.27}}, "rise_from_the_clean_face_eV": {"rev-vdW-DF2": 0.16, "r²SCAN+rVV10": 0.15, "optB88-vdW": 0.15, "RPBE": 0.23, "range": "0.08 eV, 46% of their mean size (0.01 eV without RPBE)", "signs": "agree"}, "in_rev-vdW-DF2": {"bonded": "H to 1 Co and 1 Si", "bonded_on_the_clean_face": "H to 1 Co and 1 Si", "bonds_to_the_slab_Å": {"H1–Co(s)": [1.53], "H1–Si(s)": [1.76]}, "bader_charge_e": -0.36, "work_function_eV": {"the_layer_alone": 5.88, "with_it": 5.81}, "wavenumbers_cm-1": "522 852 1825", "to_the_nearest_spectators_Å": ["H1–Cl(l) 2.67", "H1–Cl(l) 2.74", "H1–Cl(l) 2.80"], "structure_Å": "H1 0.00 0.00 0.15; Co(s) -0.23 0.32 -1.33; Si(s) 1.76 -0.10 0.11; Cl(l) 1.75 0.48 2.11; Cl(l) 1.63 -2.14 0.71; Cl(l) -2.29 -0.83 1.52"}, "notes_on_the_results": {"doubts": ["H*, with the layer, moves an atom of the slab by about 1.57 Å, so it doesn't simply lie on the face as that was cut."]}, "run_times": ["a search for a fragment's layers with the learned potential PET-MAD (126 atoms): 2,509 s on 16 vCPUs (AMD EPYC).", "anneals by molecular dynamics, and relaxations with a learned potential, and not DFT (118 atoms): 99 s on one shared H100.", "relaxations with a learned potential, and not DFT, 2 runs (118 to 119 atoms): 2 s each on one shared H100.", "rev-vdW-DF2 relaxation of a slab in our DFT code, 9 runs (118 to 119 atoms): 76 to 179 s each on 16 vCPUs (AMD EPYC, Intel Xeon).", "rev-vdW-DF2 single point on a slab in our DFT code, with a search for lower electronic states, 4 runs (118 to 119 atoms): 29 to 725 s each on 16 vCPUs (AMD EPYC, Intel Xeon).", "a search for a fragment's poses with the learned potential PET-MAD (109 atoms): 80 s on 16 vCPUs (Intel Xeon).", "a search for a fragment's poses among spectators with the learned potential PET-MAD (119 atoms): 1,047 s on 16 vCPUs (Intel Xeon).", "r²SCAN+rVV10 single point on a slab in our DFT code, with a search for lower electronic states, 2 runs (118 to 119 atoms): 257 to 277 s each on 16 vCPUs (AMD EPYC, Intel Xeon).", "optB88-vdW single point on a slab in our DFT code, with a search for lower electronic states, 2 runs (118 to 119 atoms): 75 to 79 s each on 16 vCPUs (AMD EPYC).", "RPBE single point on a slab in our DFT code, with a search for lower electronic states, 2 runs (118 to 119 atoms): 58 to 81 s each on 16 vCPUs (AMD EPYC, Intel Xeon).", "rev-vdW-DF2 force constants of an adsorbate by finite differences in our DFT code (119 atoms): 93 s on 16 vCPUs (AMD EPYC)."]}